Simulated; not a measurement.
{"formula": "BaNdSn2S6", "space_group": "Pmc2_1", "property": "surface energy and band edges", "of": {"face": "(0 0 1)", "terminations": ["Ba, with S at 0.27 Å and Ba at 0.76 Å beneath it as cut", "S, with NdS at 0.27 Å beneath it as cut"]}, "method": {"name": "r²SCAN on a slab", "program": "our DFT code"}, "notes": ["The slab's two sides differ, so its energy and stress are their means, and any pair of numbers is in the order of the terminations.", "The slab is bare and stoichiometric. A learned potential (PET-OMat) chose its cut.", "The values leave out spin–orbit coupling.", "The remaining notes are on the crystal's structure and ground state.", "Nd is calculated as trivalent, with its 4f electrons held in the core, so their moment and levels are left out. Its PAW file is pslibrary's, regenerated with an added f projector that was set by agreement with VASP.", "The ground state's values with spin–orbit coupling are our DFT code's without it, plus the changes that VASP finds in r²SCAN, since our DFT code can't add it with our PAW files that hold 4f electrons in the core."], "caution": "Some of these results are doubtful; see the notes after them.", "structure": {"cell": {"a": 4.021, "b": 20.205, "c": 12.032}, "sites": [["Ba", "2a", 0, 0.0792, 0], ["Ba", "2a", 0, 0.3644, 0.4365], ["Nd", "2a", 0, 0.1216, 0.365], ["Nd", "2a", 0, 0.4197, 0.059], ["Sn", "2a", 0, 0.2517, 0.776], ["Sn", "2b", 0.5, 0.0901, 0.6748], ["Sn", "2b", 0.5, 0.2496, 0.1852], ["Sn", "2b", 0.5, 0.4238, 0.7349], ["S", "2a", 0, 0.0149, 0.7397], ["S", "2a", 0, 0.1653, 0.6028], ["S", "2a", 0, 0.2582, 0.0645], ["S", "2a", 0, 0.4924, 0.78], ["S", "2b", 0.5, 0.043, 0.4779], ["S", "2b", 0.5, 0.1228, 0.1875], ["S", "2b", 0.5, 0.1593, 0.8472], ["S", "2b", 0.5, 0.2317, 0.3867], ["S", "2b", 0.5, 0.3181, 0.6357], ["S", "2b", 0.5, 0.3639, 0.9157], ["S", "2b", 0.5, 0.3726, 0.2206], ["S", "2b", 0.5, 0.4761, 0.539]], "relaxed_in": "r²SCAN", "starting_structure": "a measured one from the Crystallography Open Database", "slab": {"atoms": 80, "thickness_A": 24.1, "surface_cell": {"a": 4.02, "b": 20.21, "gamma": 90.0}}}, "values": {"mean_surface_energy_J_per_m2": null, "ionisation_energy_eV": null, "electron_affinity_eV": null}, "ground_state": {"method": "r²SCAN", "program": "our DFT code", "energy_above_hull_meV_per_atom": 0, "magnetic_order_without_4f_moments": "none"}, "notes_on_the_results": {"notes": ["As cut, the slab seems to have an electric field inside, from a polar cut or from charge that passes between its sides, and it wasn't relaxed. Another termination of this face needn't have one. Such a field tilts a slab's levels, and makes its energy depend on its thickness. So its figures are unreliable, and none is given as a value.", "The cut breaks 9.8 Ba–S (3.15 to 3.70 Å), 3.7 Nd–S (2.88 to 2.99 Å) and 1.2 Sn–S (2.55 Å) bonds per nm², besides 1.2 Nd–S (3.66 Å) contacts, for the two new faces together.", "The remaining notes are on the crystal's structure and ground state.", "At its size, the gap in r²SCAN is typically 20 to 40% too narrow, by our tests, and can be under half the real one."], "on_the_method": {"known_error": "None applies, since it gives no value."}}, "run_times": {"this_property": ["The learned potential PET-OMat, first guess at the structure, which DFT may not use (40 atoms): 9 s on 4 vCPUs (AMD EPYC).", "The learned potential PET-OMat, screening and relaxations of candidate slabs, 6 runs: from 7 s (at most 128 atoms) to 10 min (at most 128 atoms, 12 faces) on 16 vCPUs (AMD EPYC), summing to 20 min.", "Our DFT code, r²SCAN relaxation in a fixed cell, 5 runs (cell with vacuum): from 27 s (40 atoms, 12 k-points, 6 steps) to 16 min (160 atoms, 9 k-points, 7 steps) on 16 vCPUs, summing to 32 min.", "Our DFT code, r²SCAN single point, 26 runs: from 36 s (40 atoms, 42 k-points) to 25 min (120 atoms, 28 k-points, cell with vacuum) on 16 vCPUs (Intel Xeon), summing to 2.7 h.", "Our DFT code, r²SCAN single point (40 atoms, 8 k-points, cell with vacuum): 77 s on 4 vCPUs (Intel Xeon).", "Our DFT code, r²SCAN single point, 4 runs (cell with vacuum): from 13 min (160 atoms, 28 k-points) to 32 min (240 atoms, 15 k-points) on 32 vCPUs (Intel Xeon), summing to 90 min.", "Our DFT code, r²SCAN single point with band energies, 2 runs: 32 s (40 atoms, 24 k-points, bands at 1 k-point) and 5.2 min (80 atoms, 21 k-points, bands at 21 k-points, cell with vacuum) on 16 vCPUs (Intel Xeon).", "Our DFT code, HSE06 single point, 2 runs: 3.7 min (40 atoms, 6 k-points) and 3.2 h (80 atoms, 5 k-points, cell with vacuum) on 32 vCPUs (Intel Xeon).", "Our DFT code, HSE06 single point (40 atoms, 8 k-points, cell with vacuum): 31 min on 16 vCPUs (Intel Xeon).", "Together these used 220 vCPU-hours.", "These runs were for 8 cuts of its faces together."]}}